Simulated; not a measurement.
{"series": "The Si vacancy on TaSi2 (C40)", "what_changes": "the face", "about": "These values are gathered from the members' own records, and the series may have further members that aren't given here. A pair of members is compared in the methods that have both. The methods disagree on it if two put it in opposite orders, each by more than any stated margin, and it's otherwise too close to tell if one is within that margin. Signs are counted likewise. A percentage is null where the mean size is within the margin. Agreement between methods doesn't show that they're right.", "quantities": [{"quantity": "its migration barrier in the easiest direction, in eV", "methods_and_checks": ["Plane-wave DFT, on the structures of each member's meta-GGA, which began from a learned potential's search. PBEsol and RPBE are single points. A migration barrier is the highest saddle of the lowest route found on which the defect advances without end, over the lowest form that has the same atoms, which needn't lie on that route. The faces are bare and relaxed, and are ideal cuts unless a note says otherwise. A plane's energy here is the mean of an ideal cut's two sides, so a single face of another plane can be lower. This method missed its lab check. The main method differed from 11 measured barriers of a metal's own adatom, on faces of Al, Cu, Ir, Rh and W, by 22% on average (9 too high), and gave no value for 1 more. Our limit for passing is 20%. Vacancies, formation energies and compounds' faces are unchecked."], "members": [{"member": "(10-10)", "note": "Its cell has 84 sites. Its face's top atoms have shifted, to a form that DFT puts under the ideal cut. On the potential it also had a lower form that was too wide, deep or tangled to be followed. In r²SCAN the Si adatom on (10-10) forms for under 0.15 eV, so in equilibrium this face wouldn't stay in this form.", "r²SCAN": 1.13, "PBEsol": 1.14, "RPBE": 1.06}, {"member": "(10-11)", "note": "Its cell has 72 sites. In r²SCAN the Si vacancy on (10-11) rests at 0 K as 2 × Si vacancy and Si adatom, which is 0.21 eV lower, and its barrier counts from there. From the route's own lowest form its barrier is 1.09 eV in r²SCAN. Its face's top atoms have shifted, to a form that DFT puts under the ideal cut. The potential's search left paths untried or unsettled that might be lower.", "r²SCAN": 1.3, "PBEsol": 1.2, "RPBE": 1.15}, {"member": "(10-12)"}, {"member": "(11-20)", "note": "Its cell has 72 sites. In r²SCAN the Si vacancy on (11-20) rests at 0 K as Si vacancy, Si on Ta's site and Ta on Si's site, which is 0.34 eV lower, and its barrier counts from there. From the route's own lowest form its barrier is 1.31 eV in r²SCAN. In r²SCAN the Si adatom on (11-20) forms for under 0.15 eV, so in equilibrium this face wouldn't stay as it was cut. In r²SCAN the Ta vacancy on (11-20) forms for under 0.15 eV, so in equilibrium this face wouldn't stay as it was cut.", "r²SCAN": 1.65, "PBEsol": 1.48, "RPBE": 1.41}]}, {"quantity": "its activation energy in the easiest direction, with its effective formation from the bulk at the exact composition, in eV", "methods_and_checks": ["Plane-wave DFT, on the structures of each member's meta-GGA, which began from a learned potential's search. PBEsol and RPBE are single points. A migration barrier is the highest saddle of the lowest route found on which the defect advances without end, over the lowest form that has the same atoms, which needn't lie on that route. The faces are bare and relaxed, and are ideal cuts unless a note says otherwise. A plane's energy here is the mean of an ideal cut's two sides, so a single face of another plane can be lower. This method missed its lab check. The main method differed from 11 measured barriers of a metal's own adatom, on faces of Al, Cu, Ir, Rh and W, by 22% on average (9 too high), and gave no value for 1 more. Our limit for passing is 20%. Vacancies, formation energies and compounds' faces are unchecked."], "members": [{"member": "(10-10)", "note": "Its cell has 84 sites. Its face's top atoms have shifted, to a form that DFT puts under the ideal cut. On the potential it also had a lower form that was too wide, deep or tangled to be followed. In r²SCAN the Si adatom on (10-10) forms for under 0.15 eV, so in equilibrium this face wouldn't stay in this form.", "r²SCAN": 1.4, "RPBE": 1.3}, {"member": "(10-11)", "note": "Its cell has 72 sites. In r²SCAN the Si vacancy on (10-11) rests at 0 K as 2 × Si vacancy and Si adatom, which is 0.21 eV lower, and its barrier counts from there. From the route's own lowest form its barrier is 1.09 eV in r²SCAN. Its face's top atoms have shifted, to a form that DFT puts under the ideal cut. The potential's search left paths untried or unsettled that might be lower.", "r²SCAN": 1.65, "PBEsol": 1.62, "RPBE": 1.55}, {"member": "(10-12)"}, {"member": "(11-20)", "note": "Its cell has 72 sites. In r²SCAN the Si vacancy on (11-20) rests at 0 K as Si vacancy, Si on Ta's site and Ta on Si's site, which is 0.34 eV lower, and its barrier counts from there. From the route's own lowest form its barrier is 1.31 eV in r²SCAN. In r²SCAN the Si adatom on (11-20) forms for under 0.15 eV, so in equilibrium this face wouldn't stay as it was cut. In r²SCAN the Ta vacancy on (11-20) forms for under 0.15 eV, so in equilibrium this face wouldn't stay as it was cut.", "r²SCAN": 2.87, "PBEsol": 2.89, "RPBE": 2.67}]}]}